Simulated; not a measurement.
{"formula": "InMo4S8", "space_group": "F-43m", "property": "relaxed structure and formation energy", "method": {"name": "r²SCAN", "program": "dft", "known_error": "On compounds other than oxides and halides in our tests, it missed measured formation enthalpies by 0.06 eV per atom and volumes by 1.6% on average. Its competing phases and elements may have used any of our builds. Put on one zero, their energies agreed within 0.13 meV per atom in nine of ten, but about one magnetic run in fifty ended in another state."}, "notes": ["The hull is built from a list of measured and predicted phases of these elements, in the same method. Most of those were relaxed by a learned potential and then loosely by DFT, which in a few left the potential's cell as it was.", "In our tests the cohesive energies of 22 transition metals missed by 0.4 eV per atom on average, and a compound carries its elements' errors in proportion.", "A label such as S1 counts that element's sites, in the structure's order.", "The formation energy is relative to tetragonal In, bcc Mo and orthorhombic S₈.", "Our list of phases has no other structure of this formula, so none was compared.", "r²SCAN can choose the wrong magnetic order, or give one to a crystal that really has none."], "caution": "Some of these results are doubtful; see the notes after them.", "structure": {"cell": {"a": 9.938}, "sites": [["In", "4a", 0, 0, 0], ["Mo", "16e", 0.3989, 0.3989, 0.3989], ["S", "16e", 0.1407, 0.1407, 0.1407], ["S", "16e", 0.6313, 0.6313, 0.6313]], "relaxed_in": "r²SCAN", "before_relaxation": {"source": "a guess, made by putting other elements into a known structure and scaling its cell", "space_group": "F-43m", "cell": {"a": 9.878}, "sites": [["In", "4a", 0, 0, 0], ["Mo", "16e", 0.3974, 0.3974, 0.3974], ["S", "16e", 0.135, 0.135, 0.135], ["S", "16e", 0.6343, 0.6343, 0.6343]]}}, "values": {"formation_energy_eV_per_atom": -0.889, "energy_above_hull_meV_per_atom": 15, "cohesive_energy_eV_per_atom": 4.62, "band_gap_eV": 0.44, "gap_is_direct": true, "least_direct_gap_eV": 0.44, "density_g_per_cm3": 5.11, "volume_Å3_per_atom": 18.88, "magnetic_order": "ferromagnetic", "kind_of_order_is_decided_in_this_method": false, "net_moment_μB_per_formula_unit": 1.0, "dimensions_of_bonding": 3, "is_polar": false, "nearest_neighbours_Å": {"Mo–S": 2.35, "In–S": 2.42}, "neighbours": {"In": "4 S at 2.42 Å [InS₄ tetrahedron]", "Mo": "6 S (3 at 2.35 and 3 at 2.63 Å) and 3 Mo at 2.84 Å [MoS₆ octahedron, uneven bonds, angles 72 to 104°]", "S1": "1 In at 2.42 Å and 3 Mo at 2.63 Å", "S2": "3 Mo at 2.35 Å"}, "lowest_mixture_of_other_formulas": [{"formula": "MoS2", "space_group": "P6_3/mmc", "share_of_atoms": 0.885, "formation_energy_eV_per_atom": -0.977, "structure_is_from": "the Materials Project"}, {"formula": "MoIn4", "space_group": "Im-3m", "share_of_atoms": 0.064, "formation_energy_eV_per_atom": -0.06, "structure_is_from": "Alexandria"}, {"formula": "InS", "space_group": "P6_3/mmc", "share_of_atoms": 0.051, "formation_energy_eV_per_atom": -0.707, "structure_is_by_analogy": true}], "energy_above_that_mixture_meV_per_atom": 15}, "notes_on_the_results": {"notes": ["A learned potential took the first steps in at least one of the crystal's relaxations, and DFT finished the one that gave this structure. The crystal may be unstable against a distortion of lower symmetry.", "Through its 4 S, In shares corners with 12 Mo. Through its 6 S, Mo shares edges with 6 Mo, and corners with 3 In.", "The InS in the mixture lies 5 meV per atom below a measured form, which is in space group Pnnm (COD 1540925).", "The magnetic order is undecided, since the lowest states are too close to rank with confidence.", "A distortion to a lower symmetry strains the crystal by up to 1.3% and shifts atoms by up to 0.05 Å, which is averaged out in the structure that is given. Before that averaging, 3/4 of Mo has 6 S at 2.34 to 2.63 Å and 1/4 has 6 S (3 at 2.36 and 3 at 2.64 Å). Without that distortion it may have no gap.", "The band gap is direct, at a point near k = (0.8, 0.5, 0.2). Both edges of the gap belong to the minority spin. Here k is in the reciprocal axes of the conventional cell.", "In r²SCAN, a gap as narrow as this crystal's is often half the real one, or less.", "The search for the ground state also went on from the structure and moments of another calculation of this crystal, which had ended lower than its usual starts, and whose times aren't counted here. That calculation began from its own structure, in space group F-43m, which may have been a measured one."]}, "run_times": {"relaxation_and_ground_state": ["The learned potential PET-MAD, first guess at the structure, which DFT may not use (13 atoms): 10 s on 4 vCPUs (Intel Xeon).", "r²SCAN single point, 19 runs (13 atoms): from 9 s (6×6×6 k-mesh, light settings) to 44 s (196 k-points, spin-polarised) on 4 vCPUs, summing to 6.0 min.", "r²SCAN single point, 12 runs (spin-polarised): from 11 s (26 atoms, 36 k-points, light settings) to 27 s (26 atoms, 96 k-points) on 16 vCPUs (AMD EPYC), summing to 3.5 min.", "r²SCAN relaxation, 4 runs (spin-polarised): from 15 s (13 atoms, 6×6×6 k-mesh, 5 steps) to 62 s (26 atoms, 90 k-points, 2 steps) on 16 vCPUs, summing to 2.7 min.", "r²SCAN relaxation, 3 runs (spin-polarised): from 18 s (13 atoms, 80 k-points, 2 steps) to 2.5 min (26 atoms, 36 k-points, 7 steps) on 4 vCPUs (Intel Xeon), summing to 3.6 min.", "r²SCAN single point (26 atoms, 54 k-points, spin-polarised, light settings): 38 s on 16 vCPUs (AMD EPYC).", "r²SCAN single point with band energies, 2 runs (13 atoms, 196 k-points, spin-polarised): 49 s (bands at 24 k-points) and 59 s (bands at 69 k-points) on 4 vCPUs (Intel Xeon).", "Together these used 2.6 vCPU-hours."]}}